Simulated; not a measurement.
{"formula": "BaYbMgAs2", "space_group": "Cmc2_1", "property": "electric field gradients and quadrupole couplings", "method": {"name": "r²SCAN+rVV10", "program": "dft", "known_error": "In our tests on 74 crystals, 83 quadrupole couplings of various elements lay typically 10% from the measured ones, and within 25% four times in five, though small ones can be far off."}, "notes": ["The gradients are for atoms at rest. Vzz is the tensor's principal value of largest size. A coupling is the size of eQVzz/h, for the isotope's tabulated quadrupole moment Q (Stone, IAEA, INDC(NDS)-0833, 2021). A site's number counts its element's sites in the structure's order.", "Spin–orbit coupling is left out, which can move the gradients at and beside Yb. In our tests it moved some heavy elements' by next to nothing, and Bi's in Bi₂Se₃ by over half.", "The remaining notes are on the crystal's structure and ground state.", "r²SCAN binds trivalent Yb too weakly, by about 0.6 eV for each Yb atom beyond its usual error, and divalent YbCl₂ by 0.4, in our tests against measurement."], "caution": "Some of these results are doubtful; see the notes after them.", "values": {"sites": {"Ba": {"Vzz_1e21_V_per_m2": -5.41, "asymmetry": 0.64, "isotope": "137Ba", "quadrupole_coupling_size_MHz": 30.8, "highest_NQR_line_MHz": 16.4}, "Yb": {"Vzz_1e21_V_per_m2": null}, "Mg": {"Vzz_1e21_V_per_m2": 1.04, "asymmetry": 0.89, "isotope": "25Mg", "quadrupole_coupling_size_MHz": 4.99, "highest_NQR_line_MHz": 1.34}, "As1": {"Vzz_1e21_V_per_m2": -5.21, "asymmetry": 0.87, "Vzz_axis": "towards a neighbouring Yb", "isotope": "75As", "quadrupole_coupling_size_MHz": 39.2, "highest_NQR_line_MHz": 21.9}, "As2": {"Vzz_1e21_V_per_m2": 5.06, "asymmetry": 0.04, "Vzz_axis": "at 18° to its shortest bond (to Mg)", "isotope": "75As", "quadrupole_coupling_size_MHz": 38.1, "highest_NQR_line_MHz": 19.0}}}, "structure": {"cell": {"a": 4.417, "b": 17.741, "c": 6.972}, "sites": [["Ba", "4a", 0, 0.1977, 0], ["Yb", "4a", 0, 0.0252, 0.2906], ["Mg", "4a", 0, 0.4061, 0.1209], ["As", "4a", 0, 0.162, 0.5199], ["As", "4a", 0, 0.4468, 0.5011]], "relaxed_in": "r²SCAN+rVV10", "starting_structure": "a calculated one from the Open Quantum Materials Database"}, "ground_state": {"method": "r²SCAN+rVV10", "program": "dft", "energy_above_hull_meV_per_atom": 0, "magnetic_order": "none"}, "notes_on_the_results": {"notes": ["In 10²¹ V/m², Vzz comes out as +8.46 (asymmetry 0.23) at Yb. That isn't given as a value, since the f shell may be partly filled, and this calculation can't be relied on for which of its orbitals are filled.", "By Löwdin's projections, As1's p orbital along the axis of Vzz holds 1.46 electrons, and the two across it 1.43 each on average; As2's p orbital along the axis of Vzz holds 1.39 electrons, and the two across it 1.40 each on average. These counts move charge from anions to cations, so they compare only between sites with like neighbours, and to about 0.03 electron. In our tests an imbalance of under 0.2 electron followed the gradient poorly.", "At Ba and Mg, a coarser mesh of k-points may change the gradient by up to a quarter, or by 0.04 × 10²¹ V/m² where it is small.", "Where the asymmetry is near 1, Vzz's sign and axis say little.", "The remaining notes are on the crystal's structure and ground state.", "r²SCAN puts ytterbium's filled 4f states too high, which often closes a gap. In that functional the crystal's electrons nearly fill whole bands, so the real one may well be a semiconductor.", "Spin–orbit coupling takes the ground state's density of states at the Fermi level from 0.30 to 1.69 per eV per atom. So large a change may come from a sharp peak, and is then unreliable."]}, "run_times": {"this_property": ["r²SCAN+rVV10 single point with electric field gradients, 2 runs (10 atoms): 73 s (756 k-points) and 99 s (1,600 k-points) on 16 vCPUs (Intel Xeon).", "r²SCAN+rVV10 single point (10 atoms, 360 k-points): 72 s on 16 vCPUs (Intel Xeon).", "Together these used 65 vCPU-minutes."]}}